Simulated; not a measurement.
{"material": "amorphous Dy₀.₇Y₀.₃O₁.₅ on GaN", "family": "amorphous insulators on GaN and silicon carbide", "design": {"channel": "GaN", "host": "Dy", "guest": "Y", "share": 0.3, "nitrogen": 0}, "what": "one periodic stack of amorphous Dy₀.₇Y₀.₃O₁.₅ and GaN(0001), with two interfaces", "formula": "Dy28Ga120Y12H18N120O69", "method": "Quenched from the melt with the learned potential PET-MAD, and partly relaxed in r²SCAN (our DFT code) with the channel's inner planes held. The barriers use this stack's line-up, HSE06 edges for the channel, and dielectric-dependent PBE0 edges for the vibrating glass. The channel is two mirrored halves, whose backs are capped with hydrogen and face each other across a gap.", "check_against_measurements": {"summary": "Barriers for holes were compared with 18 photoemission values from three groups, mostly of simple oxides on GaN. A change of insulator within one group's values was 0.63 eV off, against 1.03 eV for predicting no change, but among the metal oxides alone it was hardly better than predicting no change. Barriers for electrons failed the same check (1.6 eV off, no better than no change), and oxynitrides, the interface's own dipole and the other properties are unchecked.", "properties": {"barrier for holes": {"bar": "missed, with an error in a change of 0.63 eV, where 0.5 was allowed and predicting no change gives 1.03", "least_change_taken_as_resolved": "0.65 eV"}}, "failed": {"barrier for electrons": "an error in a change of 1.63 eV, against a bar of 0.50 and 1.60 for predicting no change"}}, "known_limit": "Against 12 measured cases on GaN and SiC, ten of this method's conduction edges were within about 0.8 eV, as often high as low. MgO's was about 3 eV too low, and that of an oxide of Al and Ti 1.5 eV too high. So a change in the barrier for electrons between insulators was no better than predicting none. Where our DFT code holds a lanthanide's 4f shell in the core, it uses pslibrary's PAW files with an added f projector. That projector was set by agreement with VASP, so a repeat in VASP isn't wholly independent.", "caveats": ["The learned potential treated Dy as Y. DFT has Dy with its 4f shell in the core, so the edges leave out any 4f levels.", "By our own rule, a cell is partly crystallised if its cations' strongest Bragg peak is over half a perfect crystal's. Glassy ones have 0.15 to 0.4 of it, and some lie between.", "The hybrid's gaps of these glasses can miss those of real films by about 2 eV either way. Silica's is 9.9 eV against a measured 8.9 (Afanas'ev and Stesmans, 2000), and MgO's barriers on GaN are 2.3 eV for holes and 0.1 for electrons, against a measured 1.2 and 2.8 (Supardan and colleagues, 2019)."], "quench_ps": 13.8, "partly_crystallised": false, "strongest_bragg_peak_of_the_cations": 0.486, "barriers_ev": {"electrons": 1.497, "holes": 0.752}, "r2scan_gap_at_one_k_point_ev": 1.973, "largest_force_left_ev_angstrom": 0.289, "structure_from_learned_potential": {"lattice_angstrom": [[9.567, 5.524, 0.0], [-9.567, 5.524, 0.0], [0.0, 0.0, 45.868]], "sites_fractional": [["Ga", 0.9944, 0.499, 0.6143], ["Ga", 0.1654, 0.8346, 0.6138], ["Ga", 0.005, 0.0048, 0.6146], ["Ga", 0.1656, 0.3328, 0.6131], ["Ga", 0.3274, 0.6667, 0.6132], ["Ga", 0.3375, 0.1737, 0.6109], ["Ga", 0.5015, 0.5041, 0.6016], ["Ga", 0.6627, 0.8334, 0.6129], ["Ga", 0.4945, 0.9941, 0.6123], ["Ga", 0.6695, 0.3426, 0.6106], ["Ga", 0.8367, 0.6769, 0.6131], ["Ga", 0.8259, 0.1636, 0.6135], ["N", 0.1614, 0.6656, 0.5987], ["N", 0.3319, 0.0017, 0.5984], ["N", 0.1676, 0.1697, 0.5979], ["N", 0.3313, 0.5012, 0.598], ["N", 0.496, 0.8297, 0.5977], ["N", 0.5025, 0.3376, 0.5956], ["N", 0.6689, 0.6716, 0.597], ["N", 0.8333, 1.0, 0.5995], ["N", 0.6618, 0.1679, 0.5986], ["N", 0.8357, 0.5086, 0.598], ["N", 0.0026, 0.8393, 0.5984], ["N", 0.9968, 0.3324, 0.5995], ["Ga", 0.1653, 0.6666, 0.556], ["Ga", 0.3328, 0.9993, 0.5557], ["Ga", 0.1659, 0.1664, 0.5555], ["Ga", 0.3301, 0.5001, 0.5543], ["Ga", 0.4995, 0.8327, 0.5554], ["Ga", 0.5002, 0.3314, 0.5533], ["Ga", 0.6702, 0.6702, 0.554], ["Ga", 0.8343, 0.0005, 0.5563], ["Ga", 0.6661, 0.1662, 0.5557], ["Ga", 0.8347, 0.5019, 0.5555], ["Ga", 0.0012, 0.8349, 0.5559], ["Ga", 0.999, 0.3333, 0.5562], ["N", 0.0, 0.5, 0.5411], ["N", 0.1667, 0.8333, 0.5411], ["N", 0.0, 0.0, 0.5411], ["N", 0.1667, 0.3333, 0.5411], ["N", 0.3333, 0.6667, 0.5411], ["N", 0.3333, 0.1667, 0.5411], ["N", 0.5, 0.5, 0.5411], ["N", 0.6667, 0.8333, 0.5411], ["N", 0.5, 0.0, 0.5411], ["N", 0.6667, 0.3333, 0.5411], ["N", 0.8333, 0.6667, 0.5411], ["N", 0.8333, 0.1667, 0.5411], ["Ga", 0.0, 0.5, 0.4985], ["Ga", 0.1667, 0.8333, 0.4985], ["Ga", 0.0, 0.0, 0.4985], ["Ga", 0.1667, 0.3333, 0.4985], ["Ga", 0.3333, 0.6667, 0.4985], ["Ga", 0.3333, 0.1667, 0.4985], ["Ga", 0.5, 0.5, 0.4985], ["Ga", 0.6667, 0.8333, 0.4985], ["Ga", 0.5, 0.0, 0.4985], ["Ga", 0.6667, 0.3333, 0.4985], ["Ga", 0.8333, 0.6667, 0.4985], ["Ga", 0.8333, 0.1667, 0.4985], ["N", 0.1667, 0.6667, 0.4845], ["N", 0.3333, 1.0, 0.4845], ["N", 0.1667, 0.1667, 0.4845], ["N", 0.3333, 0.5, 0.4845], ["N", 0.5, 0.8333, 0.4845], ["N", 0.5, 0.3333, 0.4845], ["N", 0.6667, 0.6667, 0.4845], ["N", 0.8333, 1.0, 0.4845], ["N", 0.6667, 0.1667, 0.4845], ["N", 0.8333, 0.5, 0.4845], ["N", 0.0, 0.8333, 0.4845], ["N", 1.0, 0.3333, 0.4845], ["Ga", 0.1667, 0.6667, 0.4418], ["Ga", 0.3333, 1.0, 0.4418], ["Ga", 0.1667, 0.1667, 0.4418], ["Ga", 0.3333, 0.5, 0.4418], ["Ga", 0.5, 0.8333, 0.4418], ["Ga", 0.5, 0.3333, 0.4418], ["Ga", 0.6667, 0.6667, 0.4418], ["Ga", 0.8333, 1.0, 0.4418], ["Ga", 0.6667, 0.1667, 0.4418], ["Ga", 0.8333, 0.5, 0.4418], ["Ga", 0.0, 0.8333, 0.4418], ["Ga", 1.0, 0.3333, 0.4418], ["N", 0.0, 0.5, 0.4279], ["N", 0.1667, 0.8333, 0.4279], ["N", 0.0, 0.0, 0.4279], ["N", 0.1667, 0.3333, 0.4279], ["N", 0.3333, 0.6667, 0.4279], ["N", 0.3333, 0.1667, 0.4279], ["N", 0.5, 0.5, 0.4279], ["N", 0.6667, 0.8333, 0.4279], ["N", 0.5, 0.0, 0.4279], ["N", 0.6667, 0.3333, 0.4279], ["N", 0.8333, 0.6667, 0.4279], ["N", 0.8333, 0.1667, 0.4279], ["Ga", 0.0, 0.5, 0.3852], ["Ga", 0.1667, 0.8333, 0.3852], ["Ga", 0.0, 0.0, 0.3852], ["Ga", 0.1667, 0.3333, 0.3852], ["Ga", 0.3333, 0.6667, 0.3852], ["Ga", 0.3333, 0.1667, 0.3852], ["Ga", 0.5, 0.5, 0.3852], ["Ga", 0.6667, 0.8333, 0.3852], ["Ga", 0.5, 0.0, 0.3852], ["Ga", 0.6667, 0.3333, 0.3852], ["Ga", 0.8333, 0.6667, 0.3852], ["Ga", 0.8333, 0.1667, 0.3852], ["N", 0.1667, 0.6667, 0.3713], ["N", 0.3333, 1.0, 0.3713], ["N", 0.1667, 0.1667, 0.3713], ["N", 0.3333, 0.5, 0.3713], ["N", 0.5, 0.8333, 0.3713], ["N", 0.5, 0.3333, 0.3713], ["N", 0.6667, 0.6667, 0.3713], ["N", 0.8333, 1.0, 0.3713], ["N", 0.6667, 0.1667, 0.3713], ["N", 0.8333, 0.5, 0.3713], ["N", 0.0, 0.8333, 0.3713], ["N", 1.0, 0.3333, 0.3713], ["H", 0.3333, 1.0, 0.349], ["H", 0.1667, 0.1667, 0.349], ["H", 0.3333, 0.5, 0.349], ["H", 0.5, 0.8333, 0.349], ["H", 0.6667, 0.6667, 0.349], ["H", 0.6667, 0.1667, 0.349], ["H", 0.8333, 0.5, 0.349], ["H", 0.0, 0.8333, 0.349], ["H", 1.0, 0.3333, 0.349], ["Ga", 0.0062, 0.5122, 0.9982], ["Ga", 0.1752, 0.8363, 0.9997], ["Ga", 0.9949, 0.9853, 1.0], ["Ga", 0.163, 0.3307, 0.9957], ["Ga", 0.3476, 0.6651, 0.999], ["Ga", 0.334, 0.1656, 0.0074], ["Ga", 0.4941, 0.4905, 0.9985], ["Ga", 0.6689, 0.8385, 0.0102], ["Ga", 0.5019, 0.9989, 0.0007], ["Ga", 0.6662, 0.3257, 0.9982], ["Ga", 0.8245, 0.6565, 0.9998], ["Ga", 0.8374, 0.1749, 0.9985], ["N", 0.1799, 0.671, 0.013], ["N", 0.3369, 0.0013, 0.0155], ["N", 0.162, 0.1612, 0.0121], ["N", 0.3297, 0.4909, 0.0132], ["N", 0.5006, 0.8337, 0.0164], ["N", 0.5026, 0.3316, 0.0145], ["N", 0.6612, 0.6645, 0.0138], ["N", 0.8385, 0.0063, 0.0143], ["N", 0.669, 0.1637, 0.0144], ["N", 0.8309, 0.4945, 0.0135], ["N", 0.9989, 0.8216, 0.0141], ["N", 0.004, 0.3402, 0.0125], ["Ga", 0.1683, 0.6667, 0.0558], ["Ga", 0.3335, 0.9985, 0.0579], ["Ga", 0.1647, 0.1671, 0.0565], ["Ga", 0.3322, 0.4985, 0.0558], ["Ga", 0.4973, 0.8329, 0.0584], ["Ga", 0.5026, 0.3347, 0.0573], ["Ga", 0.6661, 0.6639, 0.0575], ["Ga", 0.8364, 0.0041, 0.0576], ["Ga", 0.6675, 0.1668, 0.0564], ["Ga", 0.8336, 0.4986, 0.056], ["Ga", 0.0001, 0.8311, 0.0564], ["Ga", 0.0012, 0.3353, 0.0554], ["N", 0.0, 0.5, 0.0706], ["N", 0.1667, 0.8333, 0.0706], ["N", 0.0, 0.0, 0.0706], ["N", 0.1667, 0.3333, 0.0706], ["N", 0.3333, 0.6667, 0.0706], ["N", 0.3333, 0.1667, 0.0706], ["N", 0.5, 0.5, 0.0706], ["N", 0.6667, 0.8333, 0.0706], ["N", 0.5, 0.0, 0.0706], ["N", 0.6667, 0.3333, 0.0706], ["N", 0.8333, 0.6667, 0.0706], ["N", 0.8333, 0.1667, 0.0706], ["Ga", 0.0, 0.5, 0.1132], ["Ga", 0.1667, 0.8333, 0.1132], ["Ga", 0.0, 0.0, 0.1132], ["Ga", 0.1667, 0.3333, 0.1132], ["Ga", 0.3333, 0.6667, 0.1132], ["Ga", 0.3333, 0.1667, 0.1132], ["Ga", 0.5, 0.5, 0.1132], ["Ga", 0.6667, 0.8333, 0.1132], ["Ga", 0.5, 0.0, 0.1132], ["Ga", 0.6667, 0.3333, 0.1132], ["Ga", 0.8333, 0.6667, 0.1132], ["Ga", 0.8333, 0.1667, 0.1132], ["N", 0.1667, 0.6667, 0.1272], ["N", 0.3333, 1.0, 0.1272], ["N", 0.1667, 0.1667, 0.1272], ["N", 0.3333, 0.5, 0.1272], ["N", 0.5, 0.8333, 0.1272], ["N", 0.5, 0.3333, 0.1272], ["N", 0.6667, 0.6667, 0.1272], ["N", 0.8333, 1.0, 0.1272], ["N", 0.6667, 0.1667, 0.1272], ["N", 0.8333, 0.5, 0.1272], ["N", 0.0, 0.8333, 0.1272], ["N", 1.0, 0.3333, 0.1272], ["Ga", 0.1667, 0.6667, 0.1699], ["Ga", 0.3333, 1.0, 0.1699], ["Ga", 0.1667, 0.1667, 0.1699], ["Ga", 0.3333, 0.5, 0.1699], ["Ga", 0.5, 0.8333, 0.1699], ["Ga", 0.5, 0.3333, 0.1699], ["Ga", 0.6667, 0.6667, 0.1699], ["Ga", 0.8333, 1.0, 0.1699], ["Ga", 0.6667, 0.1667, 0.1699], ["Ga", 0.8333, 0.5, 0.1699], ["Ga", 0.0, 0.8333, 0.1699], ["Ga", 1.0, 0.3333, 0.1699], ["N", 0.0, 0.5, 0.1838], ["N", 0.1667, 0.8333, 0.1838], ["N", 0.0, 0.0, 0.1838], ["N", 0.1667, 0.3333, 0.1838], ["N", 0.3333, 0.6667, 0.1838], ["N", 0.3333, 0.1667, 0.1838], ["N", 0.5, 0.5, 0.1838], ["N", 0.6667, 0.8333, 0.1838], ["N", 0.5, 0.0, 0.1838], ["N", 0.6667, 0.3333, 0.1838], ["N", 0.8333, 0.6667, 0.1838], ["N", 0.8333, 0.1667, 0.1838], ["Ga", 0.0, 0.5, 0.2265], ["Ga", 0.1667, 0.8333, 0.2265], ["Ga", 0.0, 0.0, 0.2265], ["Ga", 0.1667, 0.3333, 0.2265], ["Ga", 0.3333, 0.6667, 0.2265], ["Ga", 0.3333, 0.1667, 0.2265], ["Ga", 0.5, 0.5, 0.2265], ["Ga", 0.6667, 0.8333, 0.2265], ["Ga", 0.5, 0.0, 0.2265], ["Ga", 0.6667, 0.3333, 0.2265], ["Ga", 0.8333, 0.6667, 0.2265], ["Ga", 0.8333, 0.1667, 0.2265], ["N", 0.1667, 0.6667, 0.2404], ["N", 0.3333, 1.0, 0.2404], ["N", 0.1667, 0.1667, 0.2404], ["N", 0.3333, 0.5, 0.2404], ["N", 0.5, 0.8333, 0.2404], ["N", 0.5, 0.3333, 0.2404], ["N", 0.6667, 0.6667, 0.2404], ["N", 0.8333, 1.0, 0.2404], ["N", 0.6667, 0.1667, 0.2404], ["N", 0.8333, 0.5, 0.2404], ["N", 0.0, 0.8333, 0.2404], ["N", 1.0, 0.3333, 0.2404], ["H", 0.3333, 1.0, 0.2627], ["H", 0.1667, 0.1667, 0.2627], ["H", 0.3333, 0.5, 0.2627], ["H", 0.5, 0.8333, 0.2627], ["H", 0.6667, 0.6667, 0.2627], ["H", 0.6667, 0.1667, 0.2627], ["H", 0.8333, 0.5, 0.2627], ["H", 0.0, 0.8333, 0.2627], ["H", 1.0, 0.3333, 0.2627], ["O", 0.3069, 0.653, 0.6529], ["Y", 0.634, 0.7213, 0.9424], ["O", 0.8033, 0.1578, 0.6538], ["Dy", 0.2253, 0.0372, 0.6767], ["O", 0.8439, 0.7242, 0.9017], ["Dy", 0.7935, 0.5415, 0.6803], ["O", 0.4416, 0.2153, 0.8138], ["O", 0.7634, 0.2782, 0.7128], ["O", 0.8508, 0.1941, 0.9583], ["O", 0.5532, 0.5818, 0.9077], ["O", 0.3063, 0.7613, 0.7162], ["O", 0.4238, 0.581, 0.7036], ["Y", 0.7441, 0.0876, 0.7356], ["O", 0.9663, 0.232, 0.8972], ["O", 0.3679, 0.2128, 0.6499], ["O", 0.8078, 0.3725, 0.9062], ["Dy", 0.6802, 0.6989, 0.8664], ["Dy", 0.3831, 0.3983, 0.6754], ["O", 0.3014, 0.754, 0.8334], ["O", 0.5797, 0.458, 0.7673], ["O", 0.4889, 0.9708, 0.9622], ["Y", 0.2686, 0.5531, 0.7394], ["O", 0.7867, 0.3677, 0.8144], ["O", 0.2069, 0.345, 0.7622], ["O", 0.5541, 0.1015, 0.7581], ["Y", 0.0737, 0.1608, 0.8641], ["O", 0.1624, 0.2019, 0.8173], ["O", 0.2496, 0.033, 0.8597], ["Dy", 0.6583, 0.4372, 0.9266], ["O", 0.6012, 0.1634, 0.8564], ["O", 0.6104, 0.9604, 0.8155], ["O", 0.5883, 0.454, 0.7033], ["O", 0.6501, 0.8878, 0.7134], ["Y", 0.6001, 0.6323, 0.7325], ["Dy", 0.0583, 0.3262, 0.801], ["Y", 0.6181, 0.1755, 0.672], ["O", 0.6451, 0.2891, 0.9595], ["O", 0.4166, 0.6823, 0.9612], ["Y", 0.4633, 0.2806, 0.8592], ["O", 0.8691, 0.1643, 0.7751], ["Dy", 0.1185, 0.1414, 0.7402], ["Y", 0.9863, 0.7635, 0.9393], ["O", 0.9089, 0.1765, 0.8363], ["O", 0.7781, 0.6296, 0.9604], ["O", 0.0863, 0.0363, 0.9065], ["O", 0.9732, 0.4863, 0.655], ["Y", 0.1402, 0.6578, 0.6805], ["O", 0.3114, 0.1568, 0.7634], ["Dy", 0.2851, 0.0389, 0.908], ["Y", 0.2745, 0.5509, 0.8607], ["Dy", 0.3346, 0.421, 0.9228], ["O", 0.9676, 0.6222, 0.7128], ["O", 0.494, 0.4702, 0.9594], ["Y", 0.4899, 0.7266, 0.8083], ["O", 0.3411, 0.5049, 0.8193], ["O", 0.6683, 0.3651, 0.6503], ["O", 0.1442, 0.7972, 0.9054], ["Dy", 0.8463, 0.3151, 0.8585], ["O", 0.9983, 0.9662, 0.7768], ["O", 0.4635, 0.6533, 0.7645], ["O", 0.4531, 0.2626, 0.9095], ["O", 0.1682, 0.838, 0.6542], ["Dy", 0.0226, 0.828, 0.8693], ["O", 0.289, 0.2453, 0.7073], ["O", 0.9448, 0.9261, 0.9626], ["O", 0.913, 0.9326, 0.852], ["O", 0.9396, 0.1151, 0.7104], ["Dy", 0.8314, 0.8987, 0.6811], ["O", 0.9496, 0.6835, 0.834], ["Dy", 0.3069, 0.7722, 0.9337], ["O", 0.8117, 0.7538, 0.7163], ["O", 0.0228, 0.5674, 0.9594], ["Dy", 0.927, 0.4556, 0.7424], ["Dy", 0.3351, 0.9444, 0.7408], ["O", 0.8307, 0.7051, 0.6524], ["Dy", 0.0987, 0.6549, 0.8079], ["O", 0.199, 0.8722, 0.9604], ["Dy", 0.4807, 0.7984, 0.6805], ["Dy", 0.6418, 0.1028, 0.9319], ["Dy", 0.4752, 0.9252, 0.8579], ["Dy", 0.9936, 0.2921, 0.678], ["O", 0.694, 0.7368, 0.8145], ["O", 0.2829, 0.3508, 0.8769], ["O", 0.6274, 0.4905, 0.8509], ["Dy", 0.938, 0.0744, 0.9315], ["O", 0.1471, 0.3148, 0.9554], ["O", 0.9061, 0.6031, 0.7733], ["O", 0.4922, 0.9747, 0.6523], ["O", 0.4412, 0.9544, 0.9049], ["Y", 0.9794, 0.7894, 0.7467], ["Dy", 0.6183, 0.1638, 0.804], ["Dy", 0.2125, 0.0376, 0.8043], ["O", 0.6481, 0.8134, 0.6526], ["O", 0.0665, 0.4665, 0.8404], ["Dy", 0.0024, 0.4023, 0.9287], ["O", 0.1463, 0.9513, 0.7208], ["O", 0.1806, 0.3432, 0.6532], ["Dy", 0.4968, 0.2718, 0.7334], ["O", 0.7106, 0.9363, 0.9273], ["O", 0.0844, 0.4559, 0.711], ["O", 0.1952, 0.8523, 0.7797], ["O", 0.2261, 0.5511, 0.911], ["Dy", 0.749, 0.549, 0.8079], ["O", 0.0258, 0.0178, 0.655], ["Dy", 0.8398, 0.9783, 0.81], ["O", 0.1015, 0.5154, 0.7738], ["O", 0.4376, 0.0941, 0.7033], ["O", 0.5063, 0.7417, 0.8624], ["Dy", 0.3749, 0.3669, 0.7909]]}, "structure_after_r2scan": {"lattice_angstrom": [[9.567, 5.524, 0.0], [-9.567, 5.524, 0.0], [0.0, 0.0, 45.868]], "sites_fractional": [["Ga", 0.995, 0.4961, 0.614], ["Ga", 0.1654, 0.8333, 0.6136], ["Ga", 0.0034, 0.0001, 0.6146], ["Ga", 0.1672, 0.3306, 0.6135], ["Ga", 0.3267, 0.6644, 0.6129], ["Ga", 0.336, 0.171, 0.6111], ["Ga", 0.5024, 0.5014, 0.6022], ["Ga", 0.6631, 0.8297, 0.6128], ["Ga", 0.4947, 0.9911, 0.6118], ["Ga", 0.6673, 0.3307, 0.6114], ["Ga", 0.834, 0.669, 0.6129], ["Ga", 0.8295, 0.1602, 0.6132], ["N", 0.1607, 0.6639, 0.5986], ["N", 0.3322, 0.0003, 0.5983], ["N", 0.1663, 0.1664, 0.5979], ["N", 0.3319, 0.4988, 0.598], ["N", 0.496, 0.8261, 0.5974], ["N", 0.5035, 0.3343, 0.5962], ["N", 0.6689, 0.6685, 0.5967], ["N", 0.8334, 0.9959, 0.599], ["N", 0.6639, 0.1614, 0.5981], ["N", 0.8325, 0.5, 0.5983], ["N", 0.0005, 0.8342, 0.5985], ["N", 0.9988, 0.3307, 0.5995], ["Ga", 0.165, 0.6665, 0.5561], ["Ga", 0.3328, 0.9992, 0.5557], ["Ga", 0.1656, 0.1661, 0.5557], ["Ga", 0.3303, 0.5, 0.5546], ["Ga", 0.4996, 0.8324, 0.5554], ["Ga", 0.5006, 0.3312, 0.5538], ["Ga", 0.67, 0.6699, 0.5542], ["Ga", 0.8342, 0.9999, 0.5563], ["Ga", 0.6665, 0.1653, 0.5557], ["Ga", 0.834, 0.5006, 0.5559], ["Ga", 0.0008, 0.8342, 0.5561], ["Ga", 0.9993, 0.3331, 0.5564], ["N", 0.0, 0.5, 0.5411], ["N", 0.1667, 0.8333, 0.5411], ["N", 0.0, 0.0, 0.5411], ["N", 0.1667, 0.3333, 0.5411], ["N", 0.3333, 0.6667, 0.5411], ["N", 0.3333, 0.1667, 0.5411], ["N", 0.5, 0.5, 0.5411], ["N", 0.6667, 0.8333, 0.5411], ["N", 0.5, 0.0, 0.5411], ["N", 0.6667, 0.3333, 0.5411], ["N", 0.8333, 0.6667, 0.5411], ["N", 0.8333, 0.1667, 0.5411], ["Ga", 0.0, 0.5, 0.4985], ["Ga", 0.1667, 0.8333, 0.4985], ["Ga", 0.0, 0.0, 0.4985], ["Ga", 0.1667, 0.3333, 0.4985], ["Ga", 0.3333, 0.6667, 0.4985], ["Ga", 0.3333, 0.1667, 0.4985], ["Ga", 0.5, 0.5, 0.4985], ["Ga", 0.6667, 0.8333, 0.4985], ["Ga", 0.5, 0.0, 0.4985], ["Ga", 0.6667, 0.3333, 0.4985], ["Ga", 0.8333, 0.6667, 0.4985], ["Ga", 0.8333, 0.1667, 0.4985], ["N", 0.1667, 0.6667, 0.4845], ["N", 0.3333, 1.0, 0.4845], ["N", 0.1667, 0.1667, 0.4845], ["N", 0.3333, 0.5, 0.4845], ["N", 0.5, 0.8333, 0.4845], ["N", 0.5, 0.3333, 0.4845], ["N", 0.6667, 0.6667, 0.4845], ["N", 0.8333, 1.0, 0.4845], ["N", 0.6667, 0.1667, 0.4845], ["N", 0.8333, 0.5, 0.4845], ["N", 0.0, 0.8333, 0.4845], ["N", 1.0, 0.3333, 0.4845], ["Ga", 0.1667, 0.6667, 0.4418], ["Ga", 0.3333, 1.0, 0.4418], ["Ga", 0.1667, 0.1667, 0.4418], ["Ga", 0.3333, 0.5, 0.4418], ["Ga", 0.5, 0.8333, 0.4418], ["Ga", 0.5, 0.3333, 0.4418], ["Ga", 0.6667, 0.6667, 0.4418], ["Ga", 0.8333, 1.0, 0.4418], ["Ga", 0.6667, 0.1667, 0.4418], ["Ga", 0.8333, 0.5, 0.4418], ["Ga", 0.0, 0.8333, 0.4418], ["Ga", 1.0, 0.3333, 0.4418], ["N", 0.0, 0.5, 0.4279], ["N", 0.1667, 0.8333, 0.4279], ["N", 0.0, 0.0, 0.4279], ["N", 0.1667, 0.3333, 0.4279], ["N", 0.3333, 0.6667, 0.4279], ["N", 0.3333, 0.1667, 0.4279], ["N", 0.5, 0.5, 0.4279], ["N", 0.6667, 0.8333, 0.4279], ["N", 0.5, 0.0, 0.4279], ["N", 0.6667, 0.3333, 0.4279], ["N", 0.8333, 0.6667, 0.4279], ["N", 0.8333, 0.1667, 0.4279], ["Ga", 0.0, 0.5, 0.3852], ["Ga", 0.1667, 0.8333, 0.3852], ["Ga", 0.0, 0.0, 0.3852], ["Ga", 0.1667, 0.3333, 0.3852], ["Ga", 0.3333, 0.6667, 0.3852], ["Ga", 0.3333, 0.1667, 0.3852], ["Ga", 0.5, 0.5, 0.3852], ["Ga", 0.6667, 0.8333, 0.3852], ["Ga", 0.5, 0.0, 0.3852], ["Ga", 0.6667, 0.3333, 0.3852], ["Ga", 0.8333, 0.6667, 0.3852], ["Ga", 0.8333, 0.1667, 0.3852], ["N", 0.1667, 0.6667, 0.3713], ["N", 0.3333, 1.0, 0.3713], ["N", 0.1667, 0.1667, 0.3713], ["N", 0.3333, 0.5, 0.3713], ["N", 0.5, 0.8333, 0.3713], ["N", 0.5, 0.3333, 0.3713], ["N", 0.6667, 0.6667, 0.3713], ["N", 0.8333, 1.0, 0.3713], ["N", 0.6667, 0.1667, 0.3713], ["N", 0.8333, 0.5, 0.3713], ["N", 0.0, 0.8333, 0.3713], ["N", 1.0, 0.3333, 0.3713], ["H", 0.3333, 1.0, 0.349], ["H", 0.1667, 0.1667, 0.349], ["H", 0.3333, 0.5, 0.349], ["H", 0.5, 0.8333, 0.349], ["H", 0.6667, 0.6667, 0.349], ["H", 0.6667, 0.1667, 0.349], ["H", 0.8333, 0.5, 0.349], ["H", 0.0, 0.8333, 0.349], ["H", 1.0, 0.3333, 0.349], ["Ga", 0.0062, 0.5139, 0.9974], ["Ga", 0.174, 0.8384, 0.9994], ["Ga", 0.9919, 0.9891, 0.9995], ["Ga", 0.1625, 0.3337, 0.9958], ["Ga", 0.3462, 0.6662, 0.9987], ["Ga", 0.3337, 0.1667, 0.0067], ["Ga", 0.4933, 0.4912, 0.9983], ["Ga", 0.6696, 0.8408, 0.0096], ["Ga", 0.5022, 0.002, 0.9991], ["Ga", 0.6681, 0.3308, 0.998], ["Ga", 0.8259, 0.66, 0.9988], ["Ga", 0.8346, 0.1756, 0.9965], ["N", 0.1794, 0.6732, 0.0129], ["N", 0.3371, 0.0027, 0.0152], ["N", 0.1618, 0.1633, 0.0117], ["N", 0.3298, 0.4933, 0.0133], ["N", 0.5007, 0.8363, 0.0155], ["N", 0.5024, 0.3326, 0.0144], ["N", 0.6618, 0.6663, 0.0135], ["N", 0.8371, 0.0098, 0.0145], ["N", 0.6686, 0.1666, 0.0136], ["N", 0.8328, 0.4992, 0.0133], ["N", 0.9985, 0.826, 0.0136], ["N", 0.0014, 0.3402, 0.0119], ["Ga", 0.1682, 0.667, 0.0555], ["Ga", 0.3338, 0.9988, 0.0574], ["Ga", 0.1645, 0.1672, 0.0562], ["Ga", 0.3321, 0.4988, 0.0557], ["Ga", 0.4972, 0.8334, 0.0577], ["Ga", 0.5025, 0.3347, 0.057], ["Ga", 0.6662, 0.6643, 0.057], ["Ga", 0.8362, 0.0047, 0.0573], ["Ga", 0.6675, 0.1669, 0.0557], ["Ga", 0.8338, 0.4994, 0.0557], ["Ga", 0.9998, 0.8314, 0.056], ["Ga", 0.0002, 0.335, 0.0549], ["N", 0.0, 0.5, 0.0706], ["N", 0.1667, 0.8333, 0.0706], ["N", 0.0, 0.0, 0.0706], ["N", 0.1667, 0.3333, 0.0706], ["N", 0.3333, 0.6667, 0.0706], ["N", 0.3333, 0.1667, 0.0706], ["N", 0.5, 0.5, 0.0706], ["N", 0.6667, 0.8333, 0.0706], ["N", 0.5, 0.0, 0.0706], ["N", 0.6667, 0.3333, 0.0706], ["N", 0.8333, 0.6667, 0.0706], ["N", 0.8333, 0.1667, 0.0706], ["Ga", 0.0, 0.5, 0.1132], ["Ga", 0.1667, 0.8333, 0.1132], ["Ga", 0.0, 0.0, 0.1132], ["Ga", 0.1667, 0.3333, 0.1132], ["Ga", 0.3333, 0.6667, 0.1132], ["Ga", 0.3333, 0.1667, 0.1132], ["Ga", 0.5, 0.5, 0.1132], ["Ga", 0.6667, 0.8333, 0.1132], ["Ga", 0.5, 0.0, 0.1132], ["Ga", 0.6667, 0.3333, 0.1132], ["Ga", 0.8333, 0.6667, 0.1132], ["Ga", 0.8333, 0.1667, 0.1132], ["N", 0.1667, 0.6667, 0.1272], ["N", 0.3333, 1.0, 0.1272], ["N", 0.1667, 0.1667, 0.1272], ["N", 0.3333, 0.5, 0.1272], ["N", 0.5, 0.8333, 0.1272], ["N", 0.5, 0.3333, 0.1272], ["N", 0.6667, 0.6667, 0.1272], ["N", 0.8333, 1.0, 0.1272], ["N", 0.6667, 0.1667, 0.1272], ["N", 0.8333, 0.5, 0.1272], ["N", 0.0, 0.8333, 0.1272], ["N", 1.0, 0.3333, 0.1272], ["Ga", 0.1667, 0.6667, 0.1699], ["Ga", 0.3333, 1.0, 0.1699], ["Ga", 0.1667, 0.1667, 0.1699], ["Ga", 0.3333, 0.5, 0.1699], ["Ga", 0.5, 0.8333, 0.1699], ["Ga", 0.5, 0.3333, 0.1699], ["Ga", 0.6667, 0.6667, 0.1699], ["Ga", 0.8333, 1.0, 0.1699], ["Ga", 0.6667, 0.1667, 0.1699], ["Ga", 0.8333, 0.5, 0.1699], ["Ga", 0.0, 0.8333, 0.1699], ["Ga", 1.0, 0.3333, 0.1699], ["N", 0.0, 0.5, 0.1838], ["N", 0.1667, 0.8333, 0.1838], ["N", 0.0, 0.0, 0.1838], ["N", 0.1667, 0.3333, 0.1838], ["N", 0.3333, 0.6667, 0.1838], ["N", 0.3333, 0.1667, 0.1838], ["N", 0.5, 0.5, 0.1838], ["N", 0.6667, 0.8333, 0.1838], ["N", 0.5, 0.0, 0.1838], ["N", 0.6667, 0.3333, 0.1838], ["N", 0.8333, 0.6667, 0.1838], ["N", 0.8333, 0.1667, 0.1838], ["Ga", 0.0, 0.5, 0.2265], ["Ga", 0.1667, 0.8333, 0.2265], ["Ga", 0.0, 0.0, 0.2265], ["Ga", 0.1667, 0.3333, 0.2265], ["Ga", 0.3333, 0.6667, 0.2265], ["Ga", 0.3333, 0.1667, 0.2265], ["Ga", 0.5, 0.5, 0.2265], ["Ga", 0.6667, 0.8333, 0.2265], ["Ga", 0.5, 0.0, 0.2265], ["Ga", 0.6667, 0.3333, 0.2265], ["Ga", 0.8333, 0.6667, 0.2265], ["Ga", 0.8333, 0.1667, 0.2265], ["N", 0.1667, 0.6667, 0.2404], ["N", 0.3333, 1.0, 0.2404], ["N", 0.1667, 0.1667, 0.2404], ["N", 0.3333, 0.5, 0.2404], ["N", 0.5, 0.8333, 0.2404], ["N", 0.5, 0.3333, 0.2404], ["N", 0.6667, 0.6667, 0.2404], ["N", 0.8333, 1.0, 0.2404], ["N", 0.6667, 0.1667, 0.2404], ["N", 0.8333, 0.5, 0.2404], ["N", 0.0, 0.8333, 0.2404], ["N", 1.0, 0.3333, 0.2404], ["H", 0.3333, 1.0, 0.2627], ["H", 0.1667, 0.1667, 0.2627], ["H", 0.3333, 0.5, 0.2627], ["H", 0.5, 0.8333, 0.2627], ["H", 0.6667, 0.6667, 0.2627], ["H", 0.6667, 0.1667, 0.2627], ["H", 0.8333, 0.5, 0.2627], ["H", 0.0, 0.8333, 0.2627], ["H", 1.0, 0.3333, 0.2627], ["O", 0.3008, 0.6511, 0.6523], ["Y", 0.6284, 0.7199, 0.9431], ["O", 0.8202, 0.1466, 0.6536], ["Dy", 0.2252, 0.0366, 0.6777], ["O", 0.8478, 0.6937, 0.8996], ["Dy", 0.788, 0.5064, 0.6783], ["O", 0.4459, 0.2023, 0.8156], ["O", 0.7838, 0.2854, 0.7135], ["O", 0.8404, 0.1875, 0.956], ["O", 0.5616, 0.5788, 0.9082], ["O", 0.3103, 0.76, 0.7153], ["O", 0.437, 0.5837, 0.704], ["Y", 0.7594, 0.1004, 0.7381], ["O", 0.9789, 0.2356, 0.8958], ["O", 0.359, 0.2133, 0.6497], ["O", 0.8104, 0.3644, 0.9056], ["Dy", 0.6897, 0.695, 0.8664], ["Dy", 0.3844, 0.3923, 0.6769], ["O", 0.3124, 0.7574, 0.835], ["O", 0.583, 0.4513, 0.7686], ["O", 0.4914, 0.9843, 0.9603], ["Y", 0.2799, 0.5573, 0.74], ["O", 0.7919, 0.3581, 0.8136], ["O", 0.2282, 0.3522, 0.7627], ["O", 0.5654, 0.1071, 0.7582], ["Y", 0.088, 0.1535, 0.8644], ["O", 0.175, 0.2005, 0.8179], ["O", 0.2406, 0.0376, 0.8613], ["Dy", 0.681, 0.4597, 0.9242], ["O", 0.6152, 0.1565, 0.857], ["O", 0.6247, 0.9575, 0.8154], ["O", 0.592, 0.4455, 0.7038], ["O", 0.6547, 0.9603, 0.7032], ["Y", 0.6066, 0.6157, 0.7345], ["Dy", 0.0762, 0.329, 0.8015], ["Y", 0.6268, 0.1381, 0.676], ["O", 0.659, 0.3118, 0.959], ["O", 0.4136, 0.6822, 0.9607], ["Y", 0.4806, 0.2715, 0.8609], ["O", 0.9079, 0.1564, 0.7743], ["Dy", 0.1185, 0.1421, 0.7432], ["Y", 0.9893, 0.7889, 0.9376], ["O", 0.9258, 0.1745, 0.8362], ["O", 0.7851, 0.639, 0.9592], ["O", 0.0711, 0.0086, 0.9097], ["O", 0.9758, 0.483, 0.6549], ["Y", 0.1394, 0.6629, 0.6809], ["O", 0.3149, 0.1522, 0.7649], ["Dy", 0.2847, 0.0356, 0.9078], ["Y", 0.2813, 0.5492, 0.8603], ["Dy", 0.3332, 0.4353, 0.9242], ["O", 0.9579, 0.6228, 0.7118], ["O", 0.4925, 0.4722, 0.9593], ["Y", 0.5027, 0.7242, 0.8078], ["O", 0.34, 0.5033, 0.8177], ["O", 0.6646, 0.3223, 0.6512], ["O", 0.1485, 0.799, 0.9055], ["Dy", 0.8603, 0.3084, 0.8583], ["O", 0.012, 0.962, 0.7789], ["O", 0.4844, 0.6781, 0.7623], ["O", 0.4918, 0.2388, 0.9094], ["O", 0.17, 0.8409, 0.6538], ["Dy", 0.0271, 0.8168, 0.8688], ["O", 0.2893, 0.2414, 0.7088], ["O", 0.9239, 0.9288, 0.963], ["O", 0.9174, 0.9244, 0.8532], ["O", 0.9523, 0.1242, 0.7108], ["Dy", 0.8316, 0.9255, 0.6819], ["O", 0.9581, 0.6797, 0.8327], ["Dy", 0.3034, 0.7745, 0.9337], ["O", 0.8039, 0.7923, 0.7219], ["O", 0.0292, 0.5665, 0.9589], ["Dy", 0.9379, 0.4652, 0.7422], ["Dy", 0.3411, 0.9401, 0.7407], ["O", 0.8165, 0.6704, 0.6521], ["Dy", 0.1118, 0.6551, 0.8078], ["O", 0.1968, 0.877, 0.9603], ["Dy", 0.4781, 0.7851, 0.6799], ["Dy", 0.6272, 0.138, 0.9283], ["Dy", 0.4951, 0.9158, 0.8596], ["Dy", 0.0025, 0.2996, 0.6789], ["O", 0.7026, 0.7292, 0.8146], ["O", 0.2929, 0.3433, 0.88], ["O", 0.6319, 0.4837, 0.8511], ["Dy", 0.9152, 0.0633, 0.9282], ["O", 0.1495, 0.3264, 0.9556], ["O", 0.9133, 0.6071, 0.7729], ["O", 0.4884, 0.9617, 0.6511], ["O", 0.436, 0.9496, 0.9038], ["Y", 0.9771, 0.7926, 0.7463], ["Dy", 0.6168, 0.1562, 0.8055], ["Dy", 0.2163, 0.0279, 0.8047], ["O", 0.6513, 0.8077, 0.6523], ["O", 0.0751, 0.4671, 0.8398], ["Dy", 0.0045, 0.3999, 0.9288], ["O", 0.1511, 0.9481, 0.7219], ["O", 0.1848, 0.3447, 0.6535], ["Dy", 0.4957, 0.2632, 0.734], ["O", 0.7046, 0.9113, 0.9196], ["O", 0.0959, 0.4691, 0.7111], ["O", 0.2106, 0.8501, 0.7803], ["O", 0.2296, 0.5555, 0.9101], ["Dy", 0.7586, 0.5443, 0.8081], ["O", 0.0223, 0.01, 0.6548], ["Dy", 0.8527, 0.9762, 0.8105], ["O", 0.1101, 0.5154, 0.7735], ["O", 0.4362, 0.0903, 0.7032], ["O", 0.5117, 0.7274, 0.8612], ["Dy", 0.3819, 0.3559, 0.7937]]}, "definitions": "The barrier for holes is the channel's valence edge less the insulator's, and that for electrons is the insulator's conduction edge less the channel's. By our own rule, the glass's valence edge passes over one filled level for every 20 anions, which in oxides usually puts it 0.2 to 0.7 eV under the highest, and with nitrogen can put it further. Its conduction edge passes over up to as many empty levels that are spread over fewer than ten atoms.", "run_times": ["r²SCAN and HSE06 on the channel's crystal in our DFT code (4 atoms): 11 s on 16 vCPUs (Intel Xeon).", "melt, quench and vibrations of the glass with PET-MAD, 6 runs (100 atoms): 1,499 to 1,558 s each on 4 vCPUs (AMD EPYC).", "r²SCAN relaxation of the glass in our DFT code, 6 runs (100 atoms): 156 to 472 s each on 16 vCPUs (Intel Xeon).", "levels of the glass in our DFT code, once with HSE06 and twice with dielectric-dependent PBE0, 6 runs (100 atoms): 427 to 939 s each on 16 vCPUs (Intel Xeon).", "melt and quench of the insulator on the channel with PET-MAD, 10 runs (277 atoms): 1,023 to 1,332 s each on 16 vCPUs (AMD EPYC, Intel Xeon).", "r²SCAN relaxation of the stack in our DFT code, 10 runs (367 atoms): 448 to 1,410 s each on 16 vCPUs (Intel Xeon)."]}